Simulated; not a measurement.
{"formula": "C14H10N4O6S", "space_group": "P-1", "property": "orbital make-up of the electronic states", "method": {"name": "r²SCAN+rVV10, with Löwdin's projections of the states", "program": "our DFT code", "known_error": "In our tests on 61 crystals, our DFT code and VASP agreed within 0.05 eV on a centre and 1 point on a share nine times in ten, but another choice of orbitals often changes a share by 10 to 60% of itself, and typically moves a centre by 0.1 eV, or by 0.3 for an early metal's d and 0.7 for a metal's p."}, "notes": ["Our DFT code projects the states on free atoms' orbitals, made orthogonal by Löwdin's method, and our own script averages over energy, so counts and shares are approximate.", "A shell's centre is the mean energy of the middle 80% of its filled states, over all its element's atoms, and its marks are the means around their 10% and 90% points. Its count includes its share of the bonds, so a formally empty shell has one too.", "What a shell has below the lowest energy that is counted, as in the 2s bands of N, O and F, is left out, so its count can be short.", "Energies are from the valence-band top, and states are counted down to −12 eV. A shell may have gaps between its marks, so its centre is a mean and needn't be a level. Weight in a distant band can pull a mark far out, and the centre too.", "The shares of the highest filled and the lowest empty state are means over any states that are degenerate with them. Those within 0.3 eV can differ, since a flatter band nearby can outweigh that state.", "The rest of the states lies in shells that aren't named, such as most elements' outer s, or in no orbital, as between the atoms."], "caution": "The crystal's structure or ground state is in some doubt; see the notes after the results.", "structure": {"cell": {"a": 6.897, "b": 9.451, "c": 11.571, "alpha": 72.46, "beta": 83.69, "gamma": 83.03}, "sites": [["C", "2i", 0.0261, 0.1876, 0.4885], ["C", "2i", 0.0882, 0.1919, 0.6867], ["C", "2i", 0.1084, 0.7285, 0.2901], ["C", "2i", 0.167, 0.7511, 0.4965], ["C", "2i", 0.15, 0.1563, 0.5817], ["C", "2i", 0.1822, 0.5792, 0.1291], ["C", "2i", 0.2019, 0.4727, 0.0679], ["C", "2i", 0.2333, 0.7154, 0.3926], ["C", "2i", 0.2186, 0.9618, 0.1432], ["C", "2i", 0.235, 0.7296, 0.0865], ["C", "2i", 0.2751, 0.4831, 0.9481], ["C", "2i", 0.309, 0.8016, 0.9674], ["C", "2i", 0.3436, 0.604, 0.8595], ["C", "2i", 0.3568, 0.7463, 0.8695], ["H", "2i", 0.0969, 1.0262, 0.0917], ["H", "2i", 0.1517, 0.3654, 0.1206], ["H", "2i", 0.2171, 0.9892, 0.228], ["H", "2i", 0.2657, 0.7311, 0.5672], ["H", "2i", 0.2971, 0.1051, 0.5715], ["H", "2i", 0.2754, 0.3822, 0.9215], ["H", "2i", 0.3316, 0.9178, 0.9497], ["H", "2i", 0.3566, 0.9913, 0.0916], ["H", "2i", 0.392, 0.5868, 0.772], ["H", "2i", 0.4135, 0.8267, 0.788], ["O", "2i", -0.0136, 0.1934, 0.2935], ["O", "2i", 0.1771, 0.1893, 0.8727], ["O", "2i", 0.2704, 0.1088, 0.3652], ["O", "2i", 0.3856, 0.0891, 0.7591], ["O", "2i", 0.492, 0.6078, 0.2968], ["O", "2i", 0.4607, 0.3489, 0.5354], ["N", "2i", 0.0982, 0.1611, 0.3768], ["N", "2i", 0.2031, 0.8031, 0.1699], ["N", "2i", 0.2244, 0.1555, 0.777], ["N", "2i", 0.4337, 0.6543, 0.3845], ["S", "2i", 0.0784, 0.5387, 0.2764]], "relaxed_in": "r²SCAN+rVV10", "starting_structure": "a measured one from the Crystallography Open Database"}, "values": {"filled_shells": {"C 2p": {"electrons_per_atom": 2.7, "centre_eV": -5.55, "lower_mark_eV": -9.6, "upper_mark_eV": -1.8}, "H 1s": {"electrons_per_atom": 0.6, "centre_eV": -5.84, "lower_mark_eV": -9.5, "upper_mark_eV": -3.6}, "O 2p": {"electrons_per_atom": 4.4, "centre_eV": -3.64, "lower_mark_eV": -8.5, "upper_mark_eV": -1.4}, "N 2p": {"electrons_per_atom": 2.1, "centre_eV": -7.37, "lower_mark_eV": -9.0, "upper_mark_eV": -2.5}, "S 3p": {"electrons_per_atom": 3.8, "centre_eV": -3.23, "lower_mark_eV": -7.0, "upper_mark_eV": -0.2}}, "shares_within_0.3_eV_of_the_valence_band_top_percent": {"C 2p": 49, "S 3p": 20, "O 2p": 15, "N 2p": 12, "H 1s": 1, "the rest": 2}, "shares_within_0.3_eV_of_the_conduction_band_bottom_percent": {"C 2p": 48, "O 2p": 30, "N 2p": 18, "S 3p": 1, "the rest": 3}, "shares_of_the_highest_filled_state_percent": {"C 2p": 42, "S 3p": 28, "N 2p": 19, "O 2p": 7, "H 1s": 2, "the rest": 2}, "shares_of_the_lowest_empty_state_percent": {"C 2p": 51, "O 2p": 28, "N 2p": 16, "S 3p": 1, "the rest": 3}}, "ground_state": {"method": "r²SCAN+rVV10", "program": "our DFT code", "energy_above_hull_meV_per_atom": 536, "magnetic_order": "none"}, "notes_on_the_results": {"notes": ["The remaining notes are on the crystal's structure and ground state.", "Its volume ends 6% smaller than in the measured structure from which it began. The calculation leaves out thermal and zero-point expansion.", "In our tests on crystals of molecules, so narrow a gap in r²SCAN+rVV10 was typically 25 to 40% narrower than HSE06's, which may itself be too narrow."]}, "run_times": {"this_property": ["Our DFT code, r²SCAN+rVV10 single point with density of states (70 atoms, 36 k-points, 280-point k-mesh for the density of states): 4.3 min on 16 vCPUs (Intel Xeon)."]}}